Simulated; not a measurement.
{"material": "amorphous Ti₆₁Al₃₉ oxide", "nominal_atomic_percent": {"Al": 13.9, "O": 64.35, "Ti": 21.75}, "how_its_cells_were_made": "The learned potential PET-MAD-S 1.6 cooled 6 melts of about 101 atoms (starting temperature 2800 to 3400 K) at 61 to 75 K/ps, with its pressure corrected to DFT's, to 45% of their starting temperature, and then to 300 K in a few ps. VASP, in r²SCAN+rVV10 without spin, then relaxed each glass's atoms and volume at 0 K. Springs kept the hot anions from pairing. So fast a quench leaves more disorder than a real glass has, and the composition may really crystallise or unmix.", "cell": "Number 5 of 6. One cell's values scatter about the glass's.", "atoms_in_the_cell": {"Al": 14, "O": 65, "Ti": 22}, "structure": {"method": "A learned potential's quench, last relaxed in r²SCAN+rVV10 by our DFT code.", "cubic_cell_side_angstrom": 10.39, "positions_angstrom": {"Al": [[5.96, 0.93, 2.45], [6.8, 2.39, 5.08], [4.78, 6.2, 4.18], [8.92, 6.35, 8.12], [3.79, 3.0, 9.25], [6.22, 6.36, 8.28], [8.99, 2.29, 1.42], [0.41, 0.3, 0.99], [6.49, 1.61, 10.2], [4.29, 8.26, 8.88], [3.38, 4.71, 1.54], [3.42, 0.56, 0.81], [8.8, 0.43, 3.54], [2.19, 0.49, 8.6]], "O": [[6.15, 6.46, 5.35], [0.56, 3.29, 3.64], [2.71, 7.62, 9.28], [9.12, 5.8, 6.38], [0.69, 8.1, 5.44], [9.33, 8.82, 9.44], [3.63, 9.16, 0.78], [6.1, 1.8, 6.55], [3.14, 1.35, 7.21], [4.01, 4.1, 0.1], [7.3, 0.27, 9.35], [1.29, 10.0, 9.95], [9.88, 6.72, 2.19], [6.73, 5.22, 0.77], [7.31, 10.18, 2.84], [0.7, 4.09, 6.21], [0.42, 1.6, 5.53], [1.88, 0.03, 4.45], [7.47, 7.88, 1.34], [3.97, 7.68, 4.74], [5.37, 4.75, 7.94], [1.94, 0.77, 1.86], [8.71, 2.79, 7.08], [8.94, 6.33, 9.96], [6.93, 4.01, 5.77], [5.39, 2.24, 8.81], [5.73, 7.2, 2.92], [2.89, 1.61, 9.86], [5.65, 2.22, 3.75], [2.79, 2.48, 4.96], [7.6, 5.11, 8.39], [9.96, 1.27, 2.51], [1.37, 9.59, 7.46], [4.48, 10.29, 3.08], [7.57, 7.52, 7.83], [5.12, 1.05, 0.88], [9.82, 1.53, 0.05], [0.87, 1.81, 8.08], [7.68, 2.91, 9.47], [8.4, 7.18, 4.07], [6.71, 9.01, 4.93], [0.8, 7.51, 0.27], [9.68, 9.55, 4.31], [9.26, 4.02, 1.42], [9.11, 10.06, 6.96], [4.28, 9.89, 5.75], [6.03, 9.43, 7.46], [5.62, 7.37, 9.71], [3.89, 6.5, 1.2], [8.86, 4.45, 4.12], [0.15, 7.03, 7.87], [2.96, 3.8, 7.8], [1.97, 8.23, 2.83], [9.99, 9.25, 1.78], [3.88, 9.94, 8.63], [4.09, 4.8, 5.31], [0.7, 6.07, 4.2], [3.07, 2.89, 2.56], [2.32, 6.3, 6.75], [4.73, 7.14, 7.46], [7.29, 1.92, 1.46], [1.66, 5.06, 1.79], [9.95, 4.11, 9.19], [8.34, 1.79, 4.56], [4.5, 4.89, 2.98]], "Ti": [[7.19, 8.28, 3.3], [9.31, 7.89, 0.72], [2.59, 7.75, 0.95], [9.64, 2.48, 8.74], [1.61, 1.77, 3.5], [7.88, 5.67, 5.1], [0.27, 9.97, 5.97], [0.17, 4.97, 2.71], [1.83, 2.63, 6.66], [0.69, 6.33, 6.08], [4.82, 0.52, 7.23], [0.97, 8.31, 8.96], [9.65, 3.17, 5.34], [7.94, 9.42, 8.24], [3.33, 9.38, 4.06], [5.91, 6.74, 1.06], [5.46, 8.34, 5.96], [6.74, 3.37, 7.73], [0.24, 7.95, 3.5], [3.77, 5.29, 7.02], [4.1, 3.3, 3.95], [8.33, 4.67, 10.29]]}}, "density": {"method": "The volume that VASP's r²SCAN+rVV10 gave after the learned potential's quench.", "known_error": "It was 4% from the measured density (root mean square) in 45 oxide glasses and dense films.", "g_per_cm3": 3.66}, "thermal_conductivity": {"method": "Calculated by the harmonic theory of Allen and Feldman, in r²SCAN+rVV10 without spin, by our plane-wave PAW DFT code. That relaxed the cell's atoms again at its volume, to 0.003 eV/Å, and found its force constants by perturbation theory, at 500 eV and Γ. They were interpolated to 4×4×4 wavevectors, with the long-ranged forces of the Born charges. A mode's diffusivity sums its couplings to the others by the heat flux, and we gave that sum's delta function a Gaussian's standard deviation of 1.3 meV, which is four spacings of the lower half of the modes. The modes have Bose–Einstein statistics, and the structure is frozen at every temperature. Anharmonicity, the long free paths of sound waves, any electrons' heat and a film's interfaces are left out.", "known_error": "It usually reads low, and it failed its check on films. For about 55 bulk oxide glasses at room temperature, it gave a median 0.8 of the measured value, and 0.65 to 1.1 for eight in ten. About a quarter of those were measured as diffusivities, which we multiplied by our own heat capacities. For 19 oxide and nitride films the median was 0.8 too, but that range was 0.5 to 1.6, and it predicted the changes between one laboratory's films no better than assuming none. In–Zn and In–Ga–Zn oxides read 0.45 to 0.75, and no oxide of Hf or Zr could be checked. Other temperatures are nearly unchecked, and the cold values can be much lower still, as Si₃N₄'s was at 100 K.", "at_300_k_w_per_m_k": 1.38, "along_x_y_and_z_at_300_k_w_per_m_k": [1.4, 1.35, 1.38], "by_temperature_w_per_m_k": {"100 K": 0.564, "150 K": 0.868, "200 K": 1.1, "250 K": 1.26, "300 K": 1.38, "400 K": 1.53, "500 K": 1.62, "600 K": 1.67}}, "dielectric_response": {"method": "Perturbation theory in r²SCAN+rVV10 by our DFT code, on a shifted 2×2×2 mesh, with the ions' part from the harmonic modes at Γ. One soft mode can dominate that part in a cell.", "known_error": "These weren't themselves checked against measurements. In 356 oxide cells both constants were a median 2% above those of a method in VASP, whose static constant erred by about 25% against measured oxides. That one was 1.6 to 1.8 times too high for five of nine films with much La or Zr, and only 0.4 to 0.6 of the four highest measured constants, those of Nb₂O₅, SrTa₂O₆, LaLuO₃ and a bismuth borate.", "electronic_dielectric_constant": 4.57, "static_dielectric_constant": 23.8, "mean_born_charges_e": {"Al": 3.18, "O": -2.37, "Ti": 4.98}}, "run_times": ["r²SCAN+rVV10 relaxation, perturbation theory with a field and Allen–Feldman sums in our DFT code (101 atoms): 531 s on 16 vCPUs (AMD EPYC)."]}